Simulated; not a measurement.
{"formula": "CuGa2SeS3", "space_group": "P1", "property": "relaxed structure and formation energy", "method": {"name": "r²SCAN", "program": "dft", "known_error": "On compounds other than oxides and halides in our tests, it missed measured formation enthalpies by 0.06 eV per atom and volumes by 1.6% on average. Its competing phases and elements may have used any of our builds. Put on one zero, their energies agreed within 0.13 meV per atom in nine of ten, but about one magnetic run in fifty ended in another state."}, "notes": ["A learned potential took the relaxation's first steps, and DFT finished it. No distortion of lower symmetry was looked for, except any that an order of spins or orbitals brings, so the crystal may be unstable against one.", "The hull is built from a list of measured and predicted phases of these elements, in the same method. Most of those were relaxed by a learned potential and then loosely by DFT, which in a few left the potential's cell as it was.", "In our tests the cohesive energies of 22 transition metals missed by 0.4 eV per atom on average, and a compound carries its elements' errors in proportion.", "The states at the Fermi level are averaged over about 0.1 eV.", "A label such as Ga1 counts that element's sites, in the structure's order.", "The formation energy is relative to fcc Cu, α-Ga, trigonal Se and orthorhombic S₈.", "Our list of phases has no other structure of this formula, so none was compared.", "r²SCAN can give a metal moments that are too large, or that the real one lacks, and can choose the wrong order."], "values": {"formation_energy_eV_per_atom": -0.603, "energy_above_hull_meV_per_atom": 83, "cohesive_energy_eV_per_atom": 3.6, "band_gap_eV": 0.0, "states_at_fermi_level_per_eV_per_atom": 0.49, "unenhanced_sommerfeld_coefficient_mJ_per_K2_per_mol_of_atoms": 1.14, "density_g_per_cm3": 4.23, "volume_Å3_per_atom": 21.23, "magnetic_order": "ferromagnetic", "kind_of_order_is_decided_in_this_method": true, "net_moment_μB_per_formula_unit": 0.95, "dimensions_of_bonding": 3, "is_polar": true, "nearest_neighbours_Å": {"Cu–S": 2.27, "Ga–S": 2.28, "Cu–Se": 2.4}, "neighbours": {"Cu": "3 S (1 at 2.27, 1 at 2.28 and 1 at 2.29 Å) and 1 Se at 2.40 Å [CuS₃Se tetrahedron, angles 105 to 114°]", "Ga1 and Ga2": "3 S at 2.28 to 2.29 Å and 1 Se at 2.41 to 2.42 Å [GaS₃Se tetrahedron, angles 106 to 115°]", "Se": "1 Cu at 2.40 Å and 2 Ga at 2.41 and 2.42 Å", "S1, S2 and S3": "1 Cu at 2.27 to 2.29 Å and 2 Ga at 2.28 to 2.29 Å"}, "shortest_distances_of_other_pairs_Å": {"Cu–Ga": 3.6, "Ga–Ga": 3.67}, "lowest_mixture_of_other_formulas": [{"formula": "CuGaS2", "space_group": "I-42d", "share_of_atoms": 0.476, "formation_energy_eV_per_atom": -0.712, "structure_is_from": "the Materials Project"}, {"formula": "CuGa5S8", "space_group": "C2", "share_of_atoms": 0.333, "formation_energy_eV_per_atom": -0.787, "structure_is_by_analogy": true}, {"formula": "Ga2Se3", "space_group": "Cc", "share_of_atoms": 0.119, "formation_energy_eV_per_atom": -0.704, "structure_is_from": "the Materials Project"}, {"formula": "Se", "share_of_atoms": 0.071}], "energy_above_that_mixture_meV_per_atom": 83}, "structure": {"cell": {"a": 5.355, "b": 5.391, "c": 6.327, "alpha": 113.67, "beta": 114.67, "gamma": 90.48}, "sites": [["Cu", "1a", 0, 0, 0], ["Ga", "1a", 0.5201, 0.491, 0.0096], ["Ga", "1a", 0.7782, 0.2543, 0.5176], ["Se", "1a", 0.3811, 0.8676, 0.2752], ["S", "1a", 0.1509, 0.1178, 0.7584], ["S", "1a", 0.6437, 0.6211, 0.7576], ["S", "1a", 0.9013, 0.3785, 0.2648]], "relaxed_in": "r²SCAN", "before_relaxation": {"source": "a calculated one from the Open Quantum Materials Database", "space_group": "P1", "cell": {"a": 5.34, "b": 5.364, "c": 6.38, "alpha": 113.49, "beta": 113.85, "gamma": 90.71}, "sites": [["Cu", "1a", 0, 0, 0], ["Ga", "1a", 0.5124, 0.4887, 0.0021], ["Ga", "1a", 0.7695, 0.2563, 0.5124], ["Se", "1a", 0.3721, 0.8642, 0.2763], ["S", "1a", 0.1404, 0.1134, 0.7501], ["S", "1a", 0.6316, 0.6279, 0.7495], ["S", "1a", 0.8981, 0.3797, 0.2579]]}}, "notes_on_the_results": {"notes": ["Through its 1 Se and 3 S, Cu shares corners with 8 Ga. Through its 1 Se and 3 S, each Ga shares corners with 4 Cu and 4 Ga (Ga–S/Se–Ga 105 to 107°)."]}, "run_times": {"relaxation_and_ground_state": ["The learned potential PET-MAD, first guess at the structure, which DFT may not use (7 atoms): 16 s on 4 vCPUs (AMD EPYC).", "r²SCAN single point, 2 runs (7 atoms): 18 s (72 k-points, spin-polarised) and 23 s (280 k-points, light settings) on 4 vCPUs (AMD EPYC).", "r²SCAN single point, 19 runs (spin-polarised): from 15 s (7 atoms, 240 k-points, light settings) to 2.2 min (28 atoms, 192 k-points) on 16 vCPUs, summing to 9.9 min.", "r²SCAN relaxation (7 atoms, 294 k-points, spin-polarised, 7 steps): 48 s on 16 vCPUs (AMD EPYC).", "r²SCAN single point with band energies, 2 runs (7 atoms, 768 k-points, spin-polarised): 46 s (bands at 7 k-points) and 77 s (bands at 724 k-points) on 16 vCPUs (AMD EPYC).", "Together these used 3.5 vCPU-hours."]}}